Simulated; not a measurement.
{"formula": "La5Cu3", "space_group": "P4/mmm", "property": "electric field gradients and quadrupole couplings", "method": {"name": "r²SCAN", "program": "dft", "known_error": "In our tests on 74 crystals, none a known magnet or with a U, 83 quadrupole couplings lay typically 10% from the measured ones, but small ones can be far off, and in four salts with nearly degenerate d orbitals Fe's Mössbauer splittings were mostly 1.6 to 3 times too large."}, "notes": ["The gradients are for atoms at rest. Vzz is the tensor's principal value of largest size. A coupling is the size of eQVzz/h, for the isotope's tabulated quadrupole moment Q (Stone, IAEA, INDC(NDS)-0833, 2021). A site's number counts its element's sites in the structure's order.", "The gradients are those of the magnetic state, whose order, uneven filling of the orbitals or slight distortion can give a site a gradient or an asymmetry that the structure's symmetry forbids. Where it makes a site's atoms differ, the largest is given. An NQR line leaves out the hyperfine field of that order, which would split it.", "The remaining notes are on the crystal's structure and ground state.", "r²SCAN can give a metal moments that are too large, or that the real one lacks, and can choose the wrong order."], "caution": "Some of these results are doubtful; see the notes after them.", "values": {"sites": {"La1": {"Vzz_1e21_V_per_m2": 3.35, "asymmetry": 0.0, "isotope": "139La", "quadrupole_coupling_size_MHz": 16.7, "highest_NQR_line_MHz": 3.58}, "La2": {"Vzz_1e21_V_per_m2": 2.87, "asymmetry": 0.0, "isotope": "139La", "quadrupole_coupling_size_MHz": 14.3, "highest_NQR_line_MHz": 3.06}, "La3": {"Vzz_1e21_V_per_m2": 3.13, "asymmetry": 0.0, "isotope": "139La", "quadrupole_coupling_size_MHz": 15.6, "highest_NQR_line_MHz": 3.34}, "Cu1": {"Vzz_1e21_V_per_m2": -0.92, "asymmetry": 0.0, "Vzz_axis": "along c", "isotope": "63Cu", "quadrupole_coupling_size_MHz": 4.92, "highest_NQR_line_MHz": 2.46}, "Cu2": {"Vzz_1e21_V_per_m2": -0.77, "asymmetry": 0.0, "Vzz_axis": "along c", "isotope": "63Cu", "quadrupole_coupling_size_MHz": 4.1, "highest_NQR_line_MHz": 2.05}}}, "structure": {"cell": {"a": 3.699, "c": 16.224}, "sites": [["La", "1a", 0, 0, 0], ["La", "2g", 0, 0, 0.2176], ["La", "2h", 0.5, 0.5, 0.3927], ["Cu", "1b", 0, 0, 0.5], ["Cu", "2h", 0.5, 0.5, 0.1137]], "relaxed_in": "r²SCAN", "starting_structure": "a calculated one from the Alexandria database"}, "ground_state": {"method": "r²SCAN", "program": "dft", "energy_above_hull_meV_per_atom": 40, "magnetic_order": "antiferromagnetic"}, "notes_on_the_results": {"notes": ["At Cu1, a coarser mesh of k-points changes the gradient by 6%.", "At Cu2, a coarser mesh of k-points changes the gradient by 6%.", "By Löwdin's projections, Cu1's d orbitals hold 9.69 electrons, and dxy + dx²−y² − (dxz + dyz)/2 − dz² is −0.01, with z along the axis of Vzz; Cu2's d orbitals hold 9.69 electrons, and dxy + dx²−y² − (dxz + dyz)/2 − dz² is −0.01, with z along the axis of Vzz. These counts move charge from anions to cations, so they compare only between sites with like neighbours, and to about 0.03 electron. A positive imbalance makes Vzz more positive, but uneven p orbitals, which aren't counted, often outweigh it.", "At La1, La2 and La3, a coarser mesh of k-points may change the gradient by up to a quarter, or by 0.04 × 10²¹ V/m² where it is small."]}, "run_times": {"this_property": ["r²SCAN single point with electric field gradients, 2 runs (16 atoms, spin-polarised): 69 s (196 k-points) and 1.8 min (450 k-points) on 16 vCPUs (AMD EPYC).", "r²SCAN single point (16 atoms, 196 k-points, spin-polarised): 78 s on 16 vCPUs (AMD EPYC).", "Together these used 67 vCPU-minutes."]}}